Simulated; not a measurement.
{"formula": "Sr2LaPd4Sn3", "space_group": "P-4m2", "property": "Mössbauer parameters", "of": {"nucleus": "119Sn"}, "method": {"name": "r²SCAN", "program": "dft", "known_error": "In our tests its isomer shifts missed 27 measured ones by 0.12 mm/s on average, and its splittings were typically a quarter off, and too large for tin(II)."}, "notes": ["The parameters are for atoms at rest. Velocities are for the γ ray of 23.87 keV. The splitting has the sign of eQVzz, for the excited level's tabulated quadrupole moment Q of −132 mb (Stone, IAEA, INDC(NDS)-0833, 2021). A site's number counts its element's sites in the structure's order.", "The isomer shift is against CaSnO₃ or SnO₂, from the density at the nucleus by a straight line that is fitted to the measured shifts of 27 sites. How well it ranks similar crystals hasn't been tested.", "Spin–orbit coupling is left out, which can move the gradients at and beside Sn. In our tests it moved some heavy elements' by next to nothing, and Bi's in Bi₂Se₃ by over half."], "structure": {"cell": {"a": 4.74, "c": 11.083}, "sites": [["Sr", "2g", 0, 0.5, 0.2786], ["La", "1a", 0, 0, 0], ["Pd", "1c", 0.5, 0.5, 0.5], ["Pd", "1d", 0, 0, 0.5], ["Pd", "2g", 0, 0.5, 0.8531], ["Sn", "1b", 0.5, 0.5, 0], ["Sn", "2g", 0, 0.5, 0.6156]], "relaxed_in": "r²SCAN", "starting_structure": "a calculated one from the Alexandria database"}, "values": {"sites": {"Sn1": {"isomer_shift_mm_per_s": 1.81, "quadrupole_splitting_mm_per_s": -0.87, "Vzz_1e21_V_per_m2": 10.5, "asymmetry": 0, "Vzz_axis": "along c"}, "Sn2": {"isomer_shift_mm_per_s": 1.78, "quadrupole_splitting_mm_per_s": 0.27, "Vzz_1e21_V_per_m2": -3.14, "asymmetry": 0.52, "Vzz_axis": "along c (towards a neighbouring Pd)"}}, "mean_isomer_shift_mm_per_s": 1.79}, "ground_state": {"method": "r²SCAN", "program": "dft", "energy_above_hull_meV_per_atom": 55, "magnetic_order": "none"}, "notes_on_the_results": {"notes": ["By Löwdin's projections, Sn1's valence shell holds 1.37 s and 3.01 p electrons, of which the p orbital along the axis of Vzz holds 0.98 electrons, and the two across it 1.02 each on average; Sn2's valence shell holds 1.35 s and 2.88 p electrons, of which the p orbital along the axis of Vzz holds 0.97 electrons, and the two across it 0.95 each on average. These counts move charge from anions to cations, so they compare only between sites with like neighbours, and to about 0.03 electron. In our tests an imbalance of under 0.2 electron followed the gradient poorly. In a few test crystals an s electron was worth about +3.6 mm/s of shift, and a p electron −0.4."]}, "run_times": {"this_property": ["r²SCAN single point with electric field gradients, 2 runs (10 atoms): 18 s (768 k-points) and 33 s (1,620 k-points) on 16 vCPUs (AMD EPYC).", "r²SCAN single point (10 atoms, 384 k-points): 52 s on 4 vCPUs (AMD EPYC).", "Together these used 17 vCPU-minutes."]}}